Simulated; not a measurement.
{"formula": "Ta2Si2O8(SO4)", "space_group": "Cc", "property": "relaxed structure and formation energy", "method": {"name": "r²SCAN", "program": "dft", "known_error": "On oxides and halides in our tests, it missed measured formation enthalpies by 0.07 eV per atom and volumes by 1% on average. Its competing phases and elements may have used any of our builds. Put on one zero, their energies agreed within 0.13 meV per atom in nine of ten, but about one magnetic run in fifty ended in another state."}, "notes": ["A learned potential took the relaxation's first steps, and DFT finished it. No distortion of lower symmetry was looked for, except any that an order of spins or orbitals brings, so the crystal may be unstable against one.", "The values with spin–orbit coupling rest on a further run, with no atom moved. All the others leave it out.", "The hull is built from a list of measured and predicted phases of these elements, in the same method. Most of those were relaxed by a learned potential and then loosely by DFT, which in a few left the potential's cell as it was.", "In our tests the cohesive energies of 22 transition metals missed by 0.4 eV per atom on average, and a compound carries its elements' errors in proportion.", "A label such as Ta1 counts that element's sites, in the structure's order.", "Our list of phases has no other structure of this formula, so none was compared.", "The relaxed crystal is itself among the listed phases, one from the Materials Project.", "In a wide-gap oxide of Ti, V, Nb, Ta, Mo or W, the gap in r²SCAN is typically 0 to 15% below the measured edge of absorption, by our tests.", "With spin–orbit coupling a gap in r²SCAN is usually too narrow, so it needn't be nearer the real one than the gap without."], "values": {"formation_energy_eV_per_atom": -2.649, "energy_above_hull_meV_per_atom": 0, "cohesive_energy_eV_per_atom": 6.31, "band_gap_eV": 4.41, "gap_is_direct": false, "least_direct_gap_eV": 4.46, "density_g_per_cm3": 4.26, "volume_Å3_per_atom": 14.71, "magnetic_order": "none", "formation_energy_with_spin_orbit_eV_per_atom": -2.647, "band_gap_with_spin_orbit_eV": 4.31, "least_direct_gap_with_spin_orbit_eV": 4.35, "dimensions_of_bonding": 3, "is_polar": true, "nearest_neighbours_Å": {"S–O": 1.45, "Si–O": 1.61, "Ta–O": 1.86}, "neighbours": {"Ta1 and Ta2": "6 O at 1.86 to 2.27 Å [TaO₆ octahedron, uneven bonds, angles 82 to 99°]", "Si1 and Si2": "4 O at 1.61 to 1.63 Å [SiO₄ tetrahedron, angles 105 to 113°]", "S": "4 O at 1.45 to 1.49 Å", "O1, O2, O4, O5, O6, O7, O8 and O9": "1 Si at 1.61 to 1.63 Å and 1 Ta at 1.86 to 1.95 Å (Si–O–Ta 148 to 166°)", "O3, O10 and O11": "1 S at 1.46 to 1.49 Å and 1 Ta at 2.02 to 2.14 Å (S–O–Ta 146 to 158°)", "O12": "1 S at 1.45 Å and 1 Ta at 2.27 Å (S–O–Ta 153°)"}, "shortest_distances_of_other_pairs_Å": {"Ta–Si": 3.38}, "lowest_mixture_of_other_formulas": [{"formula": "Ta8O13(SO4)8", "space_group": "R-3", "share_of_atoms": 0.399, "formation_energy_eV_per_atom": -2.09, "structure_is_by_analogy": true}, {"formula": "SiO2", "space_group": "P3_221", "share_of_atoms": 0.353, "formation_energy_eV_per_atom": -3.021, "structure_is_from": "the Materials Project"}, {"formula": "Ta2O5", "space_group": "C2/c", "share_of_atoms": 0.206, "formation_energy_eV_per_atom": -3.09, "structure_is_by_analogy": true}, {"formula": "Ta2O3(SO3)2", "space_group": "P2_1/c", "share_of_atoms": 0.043, "formation_energy_eV_per_atom": -2.18, "structure_is_by_analogy": true}], "energy_above_that_mixture_meV_per_atom": -21}, "structure": {"cell": {"a": 15.295, "b": 8.789, "c": 9.108, "beta": 125.2}, "sites": [["Ta", "4a", 0, 0.2338, 0], ["Ta", "4a", 0.2235, 0.2521, 0.661], ["Si", "4a", 0.1112, 0.0331, 0.8299], ["Si", "4a", 0.2488, 0.3907, 0.3332], ["S", "4a", 0.4671, 0.1056, 0.8317], ["O", "4a", 0.0338, 0.1404, 0.8558], ["O", "4a", 0.0303, 0.0684, 0.1513], ["O", "4a", 0.0641, 0.3307, 0.4928], ["O", "4a", 0.137, 0.326, 0.1612], ["O", "4a", 0.1807, 0.0779, 0.4996], ["O", "4a", 0.183, 0.139, 0.795], ["O", "4a", 0.2527, 0.3625, 0.5123], ["O", "4a", 0.2539, 0.4286, 0.8042], ["O", "4a", 0.3489, 0.3037, 0.3547], ["O", "4a", 0.3766, 0.1807, 0.8228], ["O", "4a", 0.4591, 0.0581, 0.3514], ["O", "4a", 0.4605, 0.1338, 0.6683]], "relaxed_in": "r²SCAN", "before_relaxation": {"source": "a calculated one from the Materials Project", "space_group": "Cc", "cell": {"a": 15.384, "b": 8.876, "c": 9.252, "beta": 124.49}, "sites": [["Ta", "4a", 0, 0.2338, 0], ["Ta", "4a", 0.2158, 0.2515, 0.6478], ["Si", "4a", 0.1081, 0.0346, 0.8256], ["Si", "4a", 0.2452, 0.3907, 0.3245], ["S", "4a", 0.4627, 0.1053, 0.8252], ["O", "4a", 0.0301, 0.1412, 0.851], ["O", "4a", 0.0309, 0.071, 0.1526], ["O", "4a", 0.0542, 0.3228, 0.4835], ["O", "4a", 0.138, 0.3215, 0.1523], ["O", "4a", 0.1756, 0.0739, 0.4952], ["O", "4a", 0.1773, 0.1427, 0.7867], ["O", "4a", 0.2418, 0.3605, 0.4954], ["O", "4a", 0.2467, 0.4293, 0.7887], ["O", "4a", 0.3507, 0.3091, 0.3599], ["O", "4a", 0.3672, 0.177, 0.8029], ["O", "4a", 0.458, 0.0571, 0.3532], ["O", "4a", 0.4617, 0.1287, 0.6679]]}}, "notes_on_the_results": {"notes": ["Through its 6 O, each Ta shares corners with 4 Si and 2 S. Through its 4 O, each Si shares corners with 4 Ta. Through its 4 O, S shares corners with 4 Ta.", "The formation energy is relative to bcc Ta, diamond Si, orthorhombic S₈ and O₂ molecules.", "No moments survive from a start with parallel spins.", "The band gap is indirect, from the zone-boundary point k = (1, 0, 0) to a point near k = (0.42, 0, −0.26). The least direct gap lies at a point near k = (0.19, 0, −0.09). Here k is in the reciprocal axes of the conventional cell."]}, "run_times": {"relaxation_and_ground_state": ["The learned potential PET-MAD, first guess at the structure, which DFT may not use (34 atoms): 26 s on 4 vCPUs (AMD EPYC).", "r²SCAN single point, 2 runs (34 atoms): 20 s (3×3×3 k-mesh, spin-polarised) and 25 s (72 k-points) on 16 vCPUs (AMD EPYC).", "r²SCAN single point (34 atoms, 16 k-points): 26 s on 4 vCPUs (AMD EPYC).", "r²SCAN relaxation (34 atoms, 3×3×3 k-mesh, 7 steps): 26 s on 16 vCPUs (AMD EPYC).", "r²SCAN single point with band energies, 3 runs (34 atoms, 3×3×3 k-mesh): from 22 s (bands at 20 k-points) to 34 s (bands at 66 k-points) on 16 vCPUs (AMD EPYC), summing to 89 s.", "r²SCAN+SOC single point with band energies, 2 runs (34 atoms, 16 k-points): 44 s (bands at 12 k-points) and 56 s (with a search for the band edges over many further k-points) on 16 vCPUs (AMD EPYC).", "Together these used 73 vCPU-minutes."]}}